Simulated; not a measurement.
{"formula": "Ta2ZnGa2Al3", "space_group": "P-4m2", "property": "plasma frequency and Fermi velocity", "method": {"name": "r²SCAN", "program": "The DFT code and BoltzTraP2 26.3.1", "known_error": "In our tests on 28 metals, its plasma frequencies missed the measured ones by 13% in the median and were mostly too high, most of all in the magnets Fe and FeSn, at 1.7 and 2.6 times the measured."}, "notes": ["BoltzTraP2 interpolated the bands from 165 irreducible k-points. The sums over the Fermi surface are at 300 K, without spin–orbit coupling. The plasma frequency is Drude's, unscreened. All electrons are taken to have one mean free path λ, which isn't calculated. Correlations that make electrons heavier are left out."], "values": {"plasma_frequency_eV": 3.38, "rms_fermi_velocity_1e5_m_per_s": 5.4, "resistivity_times_mean_free_path_1e-16_ohm_m2": 23.8, "lowest_plasma_frequency_eV": 3.24, "highest_plasma_frequency_eV": 3.65, "resistivity_times_mean_free_path_along_best_axis_1e-16_ohm_m2": 20.6, "resistivity_times_mean_free_path_along_worst_axis_1e-16_ohm_m2": 25.8}, "structure": {"cell": {"a": 3.784, "c": 8.624}, "sites": [["Ta", "2g", 0, 0.5, 0.2533], ["Zn", "1a", 0, 0, 0], ["Ga", "1b", 0.5, 0.5, 0], ["Ga", "1c", 0.5, 0.5, 0.5], ["Al", "1d", 0, 0, 0.5], ["Al", "2g", 0, 0.5, 0.7629]], "relaxed_in": "r²SCAN", "starting_structure": "a calculated one, made by putting other elements into a structure from the Materials Project or the Crystallography Open Database and relaxing it with the learned potential PET-OMat"}, "ground_state": {"method": "r²SCAN", "program": "dft", "energy_above_hull_meV_per_atom": 58, "magnetic_order": "none"}, "notes_on_the_results": {"notes": ["The plasma frequency is 3.24 eV in the ab plane and 3.65 along c, with a root mean square of 3.38. On their own k-mesh, these sums have 0.23 states per eV and atom at the Fermi level.", "The resistivity times λ is 25.8 × 10⁻¹⁶ Ω m² in the ab plane and 20.6 along c, with a harmonic mean of 23.8."]}, "run_times": {"this_property": ["r²SCAN single point with band energies, 2 runs (8 atoms, 384 k-points): 27 s (bands at 72 k-points) and 30 s (bands at 165 k-points) on 4 vCPUs (Intel Xeon).", "r²SCAN single point with band energies (8 atoms, 384 k-points, bands at 320 k-points): 20 s on 16 vCPUs (Intel Xeon).", "BoltzTraP2, band interpolation and Boltzmann transport, 2 runs (8 atoms, 3 bands): 3 s (72 irreducible k-points) and 5 s (165 irreducible k-points) on 4 vCPUs (Intel Xeon).", "Together these used 9.7 vCPU-minutes."]}}